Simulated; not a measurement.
{"material": "Ir on diamond(111)", "family": "contacts to diamond", "design": {"semiconductor": "diamond", "face": "(111)", "contact": "Ir", "termination": null}, "name": "Ir on diamond(111)", "semiconductor": "diamond", "semiconductor_face": "(111)", "contact": "Ir", "contact_structure": "fcc", "contact_space_group": "Fm-3m", "spin": "none, so any magnetic order is left out", "terminating_element": null, "segregated_element": null, "method": "Periodic cells of alternating semiconductor and contact, each with two interfaces and its own orientation of the contact, which takes the strain. The learned potential PET-MAD chose each cell's endings and arrangement. Our DFT code then relaxed all but the semiconductor's middle in r²SCAN (PAW, 480 eV). A barrier joins r²SCAN's Fermi level to the bulk's HSE06 band edges through the electrostatic potential in that middle, with spin–orbit coupling in the valence edge. It and the interface energy are means of the cell's two interfaces. The interface energy is against the bulk semiconductor and the strained contact, whose strain energy is the learned potential's, at the chemical potentials given, which are in the middle of any range that is left free, and against the pure element for any added atoms. That with no reservoir has each cell at the potentials that favour it least, of those that the two crystals allow. A relaxation has settled once its forces are under 0.12 eV/Å and the next step promises under 0.03 eV, or once they are under 0.35 eV/Å and two steps have gained under 0.03 eV.", "check_against_measurements": {"summary": "This method failed its comparison with measurements on such contacts. Against published hole barriers of 38 contacts on bare or terminated diamond, it was 0.62 eV off (root mean square), and 0.31 eV too high on average. The difference between two contacts or terminations was 0.66 eV off, which ties with the 0.67 eV of predicting none. Compounds and interface energies are unchecked. That comparison came before terminated faces were made to keep their order, and a rerun of most of those cases was no better. The calculated gap is 5.30 eV, against a measured 5.47 (as quoted by Baumann and Nemanich, Journal of Applied Physics 83, 2072, 1998). So these values are this method's, and aren't known to be a real contact's.", "properties": {}}, "notes": ["every interface is clean and at 0 K; the search lets the outer 3 to 4 Å of each crystal mix, which for a reactive metal can take up most or all of the contact, as that may be only 11 Å thick", "the search is short and can miss the lowest arrangement, and the barriers have no image lowering or band bending", "the k-mesh is shifted to leave out the zone's centre, so states at a band's very edge aren't sampled; a negative barrier means that the Fermi level lies in the band, and its size is rough", "VASP supplied the band edges' small steps from the k-mesh to the true extrema, and the spin–orbit shift"], "caution": "Some of these results are doubtful; see the notes after them.", "electron_barrier_eV": 4.57, "hole_barrier_eV": 0.73, "hse06_band_gap_eV": 5.3, "interface_energy_J_per_m2": 3.43, "interface_energy_with_no_reservoir_J_per_m2": 3.43, "values_are": "means over the cells", "cells_without_a_result": 0, "barrier_standard_error_eV": 0.09, "barrier_standard_error_is": "from these cells' scatter", "chemical_potentials_against_the_elements_eV": {"C": 0.0, "Ir": 0.0}, "cells": [{"contact_face": "(111)", "contact_strains_percent": [5.0, 5.0], "area_angstrom2": 49.4, "formula": "C164Ir49", "electron_barrier_eV": 4.47, "hole_barrier_eV": 0.83, "interface_energy_J_per_m2": 3.56, "k_mesh": [4, 4, 1], "largest_force_eV_per_angstrom": 0.316, "relaxation_settled": true, "thickest_mixed_layer_angstrom": 0.0, "contact_atoms": 49, "contact_atoms_over_3.6_angstrom_from_the_semiconductors": 33, "structure_from_the_learned_potential": {"lattice_angstrom": [[7.553, 0.0, 0.0], [-3.777, 6.541, 0.0], [1.612, -0.315, 34.161]], "species": ["Ir", "Ir", "Ir", "Ir", "Ir", "Ir", "Ir", "Ir", "Ir", "Ir", "Ir", "Ir", "Ir", "Ir", "C", "C", "C", "C", "C", "C", "C", "C", "C", "C", "C", "C", "C", "C", "C", "C", "C", "C", "C", "C", "C", "C", "C", "C", "C", "C", "C", "C", "C", "C", "C", "C", "C", "C", "C", "C", "C", "C", "C", "C", "C", "C", "C", "C", "C", "C", "C", "C", "C", "C", "C", "C", "C", "C", "C", "C", "C", "C", "C", "C", "C", "C", "C", "C", "C", "C", "C", "C", "C", "C", "C", "C", "C", "C", "C", "C", "C", "C", "C", "C", "C", "C", "C", "C", "C", "C", "C", "C", "C", "C", "C", "C", "C", "C", "C", "C", "C", "C", "C", "C", "C", "C", "C", "C", "C", "C", "C", "C", "C", "C", "C", "C", "C", "C", "C", "C", "C", "C", "C", "C", "C", "C", "C", "C", "C", "C", "C", "C", "C", "C", "C", "C", "C", "C", "C", "C", "C", "C", "C", "C", "C", "C", "C", "C", "C", "C", "C", "C", "C", "C", "C", "C", "C", "C", "C", "C", "C", "C", "C", "C", "C", "C", "C", "C", "Ir", "Ir", "Ir", "Ir", "Ir", "Ir", "Ir", "Ir", "Ir", "Ir", "Ir", "Ir", "Ir", "Ir", "Ir", "Ir", "Ir", "Ir", "Ir", "Ir", "Ir", "Ir", "Ir", "Ir", "Ir", "Ir", "Ir", "Ir", "Ir", "Ir", "Ir", "Ir", "Ir", "Ir", "Ir"], "cartesian_positions_angstrom": [[-0.373, 1.061, -12.747], [-1.988, 5.696, -12.747], [2.358, 1.981, -12.746], [0.229, 3.868, -12.721], [2.83, 4.814, -12.719], [4.488, 0.05, -12.721], [5.033, 2.911, -12.677], [3.841, 1.39, -10.597], [-0.603, 2.638, -10.595], [4.314, 4.706, -10.596], [1.26, 0.73, -10.585], [-0.602, 5.31, -10.517], [1.999, 3.372, -10.52], [6.156, 0.054, -10.521], [5.037, 2.912, -9.889], [1.26, 0.727, -8.485], [3.781, 0.793, -8.476], [-0.058, 2.879, -8.475], [3.83, 5.051, -8.476], [2.48, 2.938, -8.466], [-1.215, 5.105, -8.466], [6.287, 0.679, -8.464], [1.257, 5.089, -8.445], [5.036, 2.905, -8.411], [0.017, 5.85, -8.004], [-2.492, 5.815, -7.998], [2.537, 5.781, -8.004], [1.22, 3.634, -8.004], [-0.012, 1.431, -7.999], [2.504, 1.478, -7.997], [-1.256, 3.647, -7.951], [3.765, 3.629, -7.952], [5.046, 1.442, -7.948], [-2.508, 5.812, -6.421], [-0.007, 1.443, -6.422], [2.516, 1.459, -6.419], [0.008, 5.828, -6.415], [2.525, 5.796, -6.413], [1.239, 3.631, -6.412], [-1.257, 3.641, -6.404], [3.768, 3.629, -6.405], [5.043, 1.443, -6.402], [1.251, 2.176, -5.915], [-3.774, 6.532, -5.915], [2.521, 0.004, -5.913], [-1.257, 2.179, -5.904], [1.266, 6.534, -5.904], [2.51, 4.352, -5.906], [3.777, 2.176, -5.902], [-0.004, 4.37, -5.906], [-2.52, 4.361, -5.904], [1.256, 2.177, -4.367], [3.781, 6.54, -4.367], [1.262, 6.54, -4.364], [-1.256, 2.182, -4.366], [2.52, 0.003, -4.366], [3.78, 2.181, -4.364], [0.002, 4.368, -4.365], [2.515, 4.361, -4.365], [-2.517, 4.363, -4.367], [5.038, 2.91, -3.853], [3.778, 5.087, -3.854], [6.297, 0.727, -3.856], [0.0, 2.911, -3.856], [-1.258, 5.089, -3.855], [1.261, 0.725, -3.855], [2.518, 2.906, -3.856], [1.261, 5.089, -3.85], [3.778, 0.728, -3.855], [5.036, 2.907, -2.313], [3.777, 5.088, -2.313], [6.294, 0.727, -2.313], [0.0, 2.907, -2.313], [-1.259, 5.088, -2.313], [1.259, 0.727, -2.313], [2.518, 2.907, -2.313], [1.259, 5.088, -2.313], [3.777, 0.727, -2.313], [-1.259, 3.634, -1.799], [-2.518, 5.814, -1.799], [0.0, 1.454, -1.799], [1.259, 3.634, -1.799], [0.0, 5.814, -1.799], [2.518, 1.454, -1.799], [3.777, 3.634, -1.799], [2.518, 5.814, -1.799], [5.036, 1.454, -1.799], [-1.259, 3.634, -0.257], [-2.518, 5.814, -0.257], [0.0, 1.454, -0.257], [1.259, 3.634, -0.257], [0.0, 5.814, -0.257], [2.518, 1.454, -0.257], [3.777, 3.634, -0.257], [2.518, 5.814, -0.257], [5.036, 1.454, -0.257], [0.0, 4.361, 0.257], [-1.259, 6.541, 0.257], [1.259, 2.18, 0.257], [2.518, 4.361, 0.257], [1.259, 6.541, 0.257], [3.777, 2.18, 0.257], [5.036, 4.361, 0.257], [0.0, 0.0, 0.257], [-1.259, 2.18, 0.257], [0.0, 4.361, 1.799], [-1.259, 6.541, 1.799], [1.259, 2.18, 1.799], [2.518, 4.361, 1.799], [1.259, 6.541, 1.799], [3.777, 2.18, 1.799], [5.036, 4.361, 1.799], [0.0, 0.0, 1.799], [-1.259, 2.18, 1.799], [1.259, 5.088, 2.313], [3.777, 0.727, 2.313], [2.518, 2.907, 2.313], [3.777, 5.088, 2.313], [6.294, 0.727, 2.313], [5.036, 2.907, 2.313], [-1.259, 5.088, 2.313], [1.259, 0.727, 2.313], [0.0, 2.907, 2.313], [1.252, 5.093, 3.857], [3.774, 0.729, 3.852], [2.51, 2.905, 3.856], [3.771, 5.092, 3.86], [6.297, 0.732, 3.857], [5.036, 2.911, 3.854], [-1.262, 5.097, 3.854], [1.256, 0.732, 3.845], [-0.0, 2.917, 3.853], [-2.523, 5.825, 4.365], [-1.258, 3.644, 4.363], [3.769, 3.631, 4.368], [2.509, 5.82, 4.378], [-0.005, 5.82, 4.369], [5.033, 1.454, 4.367], [2.513, 1.446, 4.365], [0.008, 1.464, 4.361], [1.258, 3.639, 4.372], [-2.532, 5.828, 5.907], [-1.261, 3.65, 5.904], [3.761, 3.638, 5.91], [2.507, 5.831, 5.926], [2.516, 1.448, 5.906], [5.032, 1.459, 5.907], [-0.004, 5.817, 5.913], [0.004, 1.474, 5.903], [1.261, 3.646, 5.919], [-2.535, 4.377, 6.405], [3.769, 2.176, 6.412], [-1.255, 2.194, 6.406], [-1.268, 6.528, 6.42], [-0.013, 0.027, 6.417], [1.277, 2.191, 6.416], [0.002, 4.368, 6.43], [2.516, 4.381, 6.431], [1.244, 6.55, 6.431], [-2.535, 4.379, 7.953], [3.771, 2.172, 7.957], [-1.255, 2.191, 7.952], [0.007, 4.344, 8.006], [-1.281, 6.514, 8.013], [-0.028, 0.044, 8.013], [2.525, 4.391, 8.008], [1.221, 6.548, 8.007], [1.293, 2.192, 8.01], [5.03, 2.916, 8.41], [0.027, 2.88, 8.471], [3.78, 5.143, 8.474], [1.254, 0.737, 8.452], [3.725, 0.72, 8.476], [-1.273, 5.026, 8.482], [6.229, 0.772, 8.481], [2.577, 2.941, 8.482], [1.252, 5.094, 8.491], [5.026, 2.911, 9.892], [3.901, 5.76, 10.532], [0.506, 2.452, 10.527], [3.113, 0.514, 10.525], [-1.334, 4.433, 10.602], [3.11, 3.181, 10.602], [1.25, 5.091, 10.59], [5.746, 1.116, 10.603], [5.027, 2.907, 12.683], [-1.983, 5.77, 12.728], [2.273, 1.949, 12.728], [-0.323, 1.003, 12.725], [2.875, 4.752, 12.756], [0.146, 3.843, 12.754], [4.496, 0.121, 12.756], [1.25, 0.726, 14.91], [2.329, 6.336, 14.907], [-0.373, 5.405, 14.906], [-0.904, 2.599, 14.901], [3.947, 1.655, 14.901], [4.485, 4.472, 14.904], [1.789, 3.518, 14.907], [0.687, 2.274, 17.101], [5.555, 1.358, 17.084], [2.874, 0.432, 17.102], [-1.437, 4.146, 17.084], [3.431, 3.228, 17.068], [3.948, 6.022, 17.084], [1.244, 5.071, 17.067], [0.173, 3.847, 19.266], [5.024, 2.904, 19.266], [2.329, 1.983, 19.262], [-1.985, 5.708, 19.262], [2.868, 4.776, 19.259], [-0.367, 1.03, 19.264], [4.491, 0.099, 19.265]]}, "structure_relaxed_in_r2scan": {"lattice_angstrom": [[7.553, 0.0, 0.0], [-3.777, 6.541, 0.0], [1.565, -0.295, 34.112]], "species": ["Ir", "Ir", "Ir", "Ir", "Ir", "Ir", "Ir", "Ir", "Ir", "Ir", "Ir", "Ir", "Ir", "Ir", "C", "C", "C", "C", "C", "C", "C", "C", "C", "C", "C", "C", "C", "C", "C", "C", "C", "C", "C", "C", "C", "C", "C", "C", "C", "C", "C", "C", "C", "C", "C", "C", "C", "C", "C", "C", "C", "C", "C", "C", "C", "C", "C", "C", "C", "C", "C", "C", "C", "C", "C", "C", "C", "C", "C", "C", "C", "C", "C", "C", "C", "C", "C", "C", "C", "C", "C", "C", "C", "C", "C", "C", "C", "C", "C", "C", "C", "C", "C", "C", "C", "C", "C", "C", "C", "C", "C", "C", "C", "C", "C", "C", "C", "C", "C", "C", "C", "C", "C", "C", "C", "C", "C", "C", "C", "C", "C", "C", "C", "C", "C", "C", "C", "C", "C", "C", "C", "C", "C", "C", "C", "C", "C", "C", "C", "C", "C", "C", "C", "C", "C", "C", "C", "C", "C", "C", "C", "C", "C", "C", "C", "C", "C", "C", "C", "C", "C", "C", "C", "C", "C", "C", "C", "C", "C", "C", "C", "C", "C", "C", "C", "C", "C", "C", "Ir", "Ir", "Ir", "Ir", "Ir", "Ir", "Ir", "Ir", "Ir", "Ir", "Ir", "Ir", "Ir", "Ir", "Ir", "Ir", "Ir", "Ir", "Ir", "Ir", "Ir", "Ir", "Ir", "Ir", "Ir", "Ir", "Ir", "Ir", "Ir", "Ir", "Ir", "Ir", "Ir", "Ir", "Ir"], "cartesian_positions_angstrom": [[-0.403, 1.055, -12.735], [-1.919, 5.66, -12.728], [2.368, 2.01, -12.74], [0.225, 3.866, -12.727], [2.816, 4.802, -12.718], [4.513, 0.049, -12.722], [5.058, 2.91, -12.698], [3.857, 1.416, -10.626], [-0.619, 2.624, -10.612], [4.333, 4.676, -10.625], [1.268, 0.727, -10.611], [-0.538, 5.296, -10.506], [1.981, 3.41, -10.524], [6.134, 0.017, -10.525], [5.04, 2.904, -9.877], [1.26, 0.723, -8.5], [3.785, 0.79, -8.49], [-0.057, 2.878, -8.485], [3.829, 5.049, -8.492], [2.482, 2.938, -8.476], [-1.214, 5.103, -8.472], [6.286, 0.677, -8.474], [1.257, 5.084, -8.474], [5.038, 2.906, -8.406], [0.017, 5.847, -8.004], [-2.492, 5.81, -8.008], [2.538, 5.778, -8.008], [1.221, 3.631, -8.004], [-0.013, 1.428, -8.011], [2.508, 1.475, -8.013], [-1.256, 3.645, -7.95], [3.765, 3.628, -7.954], [5.046, 1.445, -7.954], [-2.507, 5.819, -6.43], [-0.003, 1.443, -6.435], [2.507, 1.464, -6.436], [0.014, 5.828, -6.418], [2.518, 5.796, -6.419], [1.24, 3.643, -6.419], [-1.261, 3.642, -6.408], [3.771, 3.629, -6.411], [5.041, 1.454, -6.413], [1.248, 2.185, -5.924], [-3.777, 6.534, -5.924], [2.524, 0.01, -5.923], [-1.252, 2.177, -5.91], [1.264, 6.545, -5.909], [2.514, 4.354, -5.907], [3.769, 2.175, -5.91], [-0.005, 4.368, -5.905], [-2.521, 4.369, -5.906], [1.254, 2.183, -4.371], [3.778, 6.542, -4.37], [1.263, 6.54, -4.365], [-1.258, 2.181, -4.368], [2.517, 0.009, -4.37], [3.775, 2.178, -4.369], [-0.004, 4.368, -4.361], [2.513, 4.357, -4.361], [-2.519, 4.365, -4.364], [5.034, 2.908, -3.857], [3.775, 5.088, -3.855], [6.294, 0.728, -3.854], [-0.004, 2.91, -3.855], [-1.262, 5.096, -3.854], [1.258, 0.731, -3.854], [2.517, 2.903, -3.854], [1.257, 5.088, -3.852], [3.778, 0.728, -3.855], [5.036, 2.907, -2.313], [3.777, 5.088, -2.313], [6.294, 0.727, -2.313], [0.0, 2.907, -2.313], [-1.259, 5.088, -2.313], [1.259, 0.727, -2.313], [2.518, 2.907, -2.313], [1.259, 5.088, -2.313], [3.777, 0.727, -2.313], [-1.259, 3.634, -1.799], [-2.518, 5.814, -1.799], [0.0, 1.454, -1.799], [1.259, 3.634, -1.799], [0.0, 5.814, -1.799], [2.518, 1.454, -1.799], [3.777, 3.634, -1.799], [2.518, 5.814, -1.799], [5.036, 1.454, -1.799], [-1.259, 3.634, -0.257], [-2.518, 5.814, -0.257], [0.0, 1.454, -0.257], [1.259, 3.634, -0.257], [0.0, 5.814, -0.257], [2.518, 1.454, -0.257], [3.777, 3.634, -0.257], [2.518, 5.814, -0.257], [5.036, 1.454, -0.257], [0.0, 4.361, 0.257], [-1.259, 6.541, 0.257], [1.259, 2.18, 0.257], [2.518, 4.361, 0.257], [1.259, 6.541, 0.257], [3.777, 2.18, 0.257], [5.036, 4.361, 0.257], [0.0, 0.0, 0.257], [-1.259, 2.18, 0.257], [0.0, 4.361, 1.799], [-1.259, 6.541, 1.799], [1.259, 2.18, 1.799], [2.518, 4.361, 1.799], [1.259, 6.541, 1.799], [3.777, 2.18, 1.799], [5.036, 4.361, 1.799], [0.0, 0.0, 1.799], [-1.259, 2.18, 1.799], [1.259, 5.088, 2.313], [3.777, 0.727, 2.313], [2.518, 2.907, 2.313], [3.777, 5.088, 2.313], [6.294, 0.727, 2.313], [5.036, 2.907, 2.313], [-1.259, 5.088, 2.313], [1.259, 0.727, 2.313], [0.0, 2.907, 2.313], [1.261, 5.083, 3.855], [3.777, 0.714, 3.853], [2.518, 2.908, 3.854], [3.776, 5.085, 3.856], [6.29, 0.726, 3.855], [5.036, 2.907, 3.854], [-1.261, 5.081, 3.854], [1.262, 0.725, 3.848], [-0.002, 2.903, 3.854], [-2.52, 5.817, 4.366], [-1.258, 3.631, 4.366], [3.776, 3.63, 4.371], [2.516, 5.815, 4.372], [-0.002, 5.802, 4.37], [5.029, 1.451, 4.365], [2.522, 1.448, 4.36], [0.004, 1.449, 4.365], [1.257, 3.63, 4.368], [-2.529, 5.814, 5.91], [-1.259, 3.637, 5.907], [3.771, 3.635, 5.913], [2.512, 5.816, 5.924], [2.522, 1.446, 5.906], [5.038, 1.448, 5.907], [-0.008, 5.806, 5.922], [0.003, 1.458, 5.911], [1.268, 3.629, 5.92], [-2.525, 4.364, 6.414], [3.777, 2.17, 6.408], [-1.252, 2.186, 6.412], [-1.275, 6.527, 6.422], [-0.01, 0.015, 6.421], [1.276, 2.172, 6.424], [0.005, 4.348, 6.428], [2.52, 4.368, 6.433], [1.246, 6.539, 6.429], [-2.525, 4.369, 7.956], [3.779, 2.168, 7.95], [-1.244, 2.19, 7.956], [0.016, 4.339, 8.008], [-1.275, 6.511, 8.009], [-0.017, 0.039, 8.013], [2.534, 4.384, 8.01], [1.236, 6.543, 8.008], [1.304, 2.182, 8.01], [5.035, 2.909, 8.412], [0.041, 2.877, 8.478], [3.788, 5.138, 8.475], [1.263, 0.73, 8.487], [3.737, 0.712, 8.475], [-1.262, 5.024, 8.489], [6.242, 0.769, 8.492], [2.583, 2.936, 8.488], [1.262, 5.09, 8.503], [5.034, 2.91, 9.882], [3.941, 5.796, 10.527], [0.541, 2.405, 10.527], [3.063, 0.519, 10.511], [-1.334, 4.399, 10.627], [3.141, 3.19, 10.616], [1.254, 5.087, 10.614], [5.743, 1.138, 10.628], [5.018, 2.905, 12.7], [-1.989, 5.766, 12.724], [2.298, 1.948, 12.73], [-0.292, 1.011, 12.721], [2.926, 4.759, 12.738], [0.155, 3.806, 12.742], [4.445, 0.154, 12.731], [1.259, 0.727, 14.907], [2.323, 6.352, 14.884], [-0.368, 5.407, 14.882], [-0.893, 2.615, 14.888], [3.953, 1.65, 14.889], [4.462, 4.485, 14.893], [1.784, 3.545, 14.889], [0.671, 2.29, 17.068], [5.539, 1.367, 17.058], [2.854, 0.434, 17.068], [-1.449, 4.152, 17.056], [3.418, 3.229, 17.047], [3.933, 6.03, 17.058], [1.235, 5.085, 17.047], [0.136, 3.869, 19.226], [4.983, 2.904, 19.226], [2.305, 1.974, 19.226], [-2.01, 5.708, 19.231], [2.83, 4.792, 19.208], [-0.372, 1.034, 19.222], [4.457, 0.112, 19.233]]}}, {"contact_face": "(111)", "contact_strains_percent": [5.0, 5.0], "area_angstrom2": 49.4, "formula": "C182Ir49", "electron_barrier_eV": 4.5, "hole_barrier_eV": 0.8, "interface_energy_J_per_m2": 3.62, "k_mesh": [4, 4, 1], "largest_force_eV_per_angstrom": 0.248, "relaxation_settled": true, "thickest_mixed_layer_angstrom": 0.0, "contact_atoms": 49, "contact_atoms_over_3.6_angstrom_from_the_semiconductors": 33, "structure_from_the_learned_potential": {"lattice_angstrom": [[7.553, 0.0, 0.0], [-3.777, 6.541, 0.0], [-4.321, 2.288, 36.231]], "species": ["Ir", "Ir", "Ir", "Ir", "Ir", "Ir", "Ir", "Ir", "Ir", "Ir", "Ir", "Ir", "Ir", "Ir", "C", "C", "C", "C", "C", "C", "C", "C", "C", "C", "C", "C", "C", "C", "C", "C", "C", "C", "C", "C", "C", "C", "C", "C", "C", "C", "C", "C", "C", "C", "C", "C", "C", "C", "C", "C", "C", "C", "C", "C", "C", "C", "C", "C", "C", "C", "C", "C", "C", "C", "C", "C", "C", "C", "C", "C", "C", "C", "C", "C", "C", "C", "C", "C", "C", "C", "C", "C", "C", "C", "C", "C", "C", "C", "C", "C", "C", "C", "C", "C", "C", "C", "C", "C", "C", "C", "C", "C", "C", "C", "C", "C", "C", "C", "C", "C", "C", "C", "C", "C", "C", "C", "C", "C", "C", "C", "C", "C", "C", "C", "C", "C", "C", "C", "C", "C", "C", "C", "C", "C", "C", "C", "C", "C", "C", "C", "C", "C", "C", "C", "C", "C", "C", "C", "C", "C", "C", "C", "C", "C", "C", "C", "C", "C", "C", "C", "C", "C", "C", "C", "C", "C", "C", "C", "C", "C", "C", "C", "C", "C", "C", "C", "C", "C", "C", "C", "C", "C", "C", "C", "C", "C", "C", "C", "C", "C", "C", "C", "C", "C", "C", "C", "Ir", "Ir", "Ir", "Ir", "Ir", "Ir", "Ir", "Ir", "Ir", "Ir", "Ir", "Ir", "Ir", "Ir", "Ir", "Ir", "Ir", "Ir", "Ir", "Ir", "Ir", "Ir", "Ir", "Ir", "Ir", "Ir", "Ir", "Ir", "Ir", "Ir", "Ir", "Ir", "Ir", "Ir", "Ir"], "cartesian_positions_angstrom": [[1.626, 4.028, -14.808], [-0.522, 5.932, -14.811], [-1.095, 3.12, -14.808], [4.324, 5.039, -14.778], [5.981, 0.278, -14.781], [1.031, 1.222, -14.779], [3.778, 2.18, -14.738], [4.974, 3.71, -12.65], [4.506, 0.381, -12.65], [1.857, 2.447, -12.653], [0.002, 4.36, -12.639], [-0.733, 1.713, -12.589], [2.657, 5.045, -12.587], [-1.921, 6.318, -12.587], [3.78, 2.182, -11.95], [5.035, 4.3, -10.533], [0.004, 4.363, -10.538], [1.317, 2.212, -10.534], [-1.213, 2.146, -10.527], [4.986, 0.033, -10.532], [-1.309, 6.522, -10.531], [2.53, 4.416, -10.525], [0.001, -0.0, -10.505], [3.782, 2.178, -10.469], [1.252, 5.114, -10.05], [3.796, 5.089, -10.053], [0.03, 2.906, -10.055], [6.29, 0.715, -10.054], [1.253, 0.741, -10.057], [-1.273, 5.068, -10.054], [5.065, 2.878, -10.009], [2.537, 2.943, -10.007], [3.739, 0.717, -10.006], [0.015, 2.908, -8.479], [1.251, 5.093, -8.473], [-1.259, 5.076, -8.476], [3.786, 5.088, -8.468], [1.258, 0.737, -8.472], [5.051, 2.893, -8.462], [2.523, 2.926, -8.461], [6.294, 0.715, -8.468], [3.76, 0.716, -8.459], [1.264, 3.639, -7.961], [-1.25, 3.624, -7.965], [2.516, 5.808, -7.966], [-0.006, 5.81, -7.955], [-2.513, 5.816, -7.972], [0.001, 1.456, -7.968], [3.788, 3.634, -7.959], [5.034, 1.442, -7.959], [2.516, 1.463, -7.955], [1.262, 3.638, -6.418], [-0.001, 1.456, -6.423], [-1.252, 3.629, -6.423], [2.52, 5.813, -6.42], [-2.513, 5.814, -6.426], [3.785, 3.631, -6.418], [2.519, 1.458, -6.413], [-0.0, 5.812, -6.412], [5.034, 1.446, -6.419], [2.518, 0.002, -5.904], [5.042, 4.359, -5.911], [-1.26, 2.175, -5.909], [1.261, 6.539, -5.898], [1.259, 2.182, -5.91], [-3.772, 6.542, -5.915], [3.781, 2.178, -5.9], [2.525, 4.36, -5.907], [0.001, 4.358, -5.901], [2.515, 0.001, -4.364], [-1.261, 2.18, -4.368], [1.257, 2.181, -4.369], [1.259, 6.541, -4.357], [-2.518, 4.365, -4.371], [3.772, 2.182, -4.36], [3.781, 6.544, -4.374], [2.521, 4.365, -4.365], [-0.001, 4.363, -4.36], [5.033, 2.911, -3.852], [3.779, 5.094, -3.851], [6.3, 0.726, -3.852], [-0.001, 2.907, -3.851], [-1.262, 5.089, -3.849], [1.258, 0.728, -3.851], [2.513, 2.912, -3.852], [1.26, 5.087, -3.849], [3.774, 0.727, -3.852], [5.036, 2.907, -2.313], [3.777, 5.088, -2.313], [6.294, 0.727, -2.313], [0.0, 2.907, -2.313], [-1.259, 5.088, -2.313], [1.259, 0.727, -2.313], [2.518, 2.907, -2.313], [1.259, 5.088, -2.313], [3.777, 0.727, -2.313], [-1.259, 3.634, -1.799], [-2.518, 5.814, -1.799], [0.0, 1.454, -1.799], [1.259, 3.634, -1.799], [0.0, 5.814, -1.799], [2.518, 1.454, -1.799], [3.777, 3.634, -1.799], [2.518, 5.814, -1.799], [5.036, 1.454, -1.799], [-1.259, 3.634, -0.257], [-2.518, 5.814, -0.257], [0.0, 1.454, -0.257], [1.259, 3.634, -0.257], [0.0, 5.814, -0.257], [2.518, 1.454, -0.257], [3.777, 3.634, -0.257], [2.518, 5.814, -0.257], [5.036, 1.454, -0.257], [0.0, 4.361, 0.257], [-1.259, 6.541, 0.257], [1.259, 2.18, 0.257], [2.518, 4.361, 0.257], [1.259, 6.541, 0.257], [3.777, 2.18, 0.257], [5.036, 4.361, 0.257], [0.0, 0.0, 0.257], [-1.259, 2.18, 0.257], [0.0, 4.361, 1.799], [-1.259, 6.541, 1.799], [1.259, 2.18, 1.799], [2.518, 4.361, 1.799], [1.259, 6.541, 1.799], [3.777, 2.18, 1.799], [5.036, 4.361, 1.799], [0.0, 0.0, 1.799], [-1.259, 2.18, 1.799], [1.259, 5.088, 2.313], [3.777, 0.727, 2.313], [2.518, 2.907, 2.313], [3.777, 5.088, 2.313], [6.294, 0.727, 2.313], [5.036, 2.907, 2.313], [-1.259, 5.088, 2.313], [1.259, 0.727, 2.313], [0.0, 2.907, 2.313], [1.262, 5.093, 3.85], [3.779, 0.727, 3.853], [2.517, 2.91, 3.852], [3.78, 5.09, 3.853], [6.296, 0.732, 3.851], [5.034, 2.91, 3.848], [-1.256, 5.088, 3.85], [1.261, 0.728, 3.85], [0.003, 2.912, 3.851], [-2.511, 5.815, 4.363], [-1.26, 3.632, 4.362], [0.004, 5.813, 4.367], [5.036, 1.46, 4.365], [2.518, 1.455, 4.363], [1.258, 3.64, 4.363], [0.005, 1.459, 4.364], [3.775, 3.634, 4.364], [2.521, 5.822, 4.363], [5.034, 1.462, 5.911], [2.523, 5.826, 5.906], [-1.265, 3.626, 5.907], [-2.509, 5.816, 5.905], [0.006, 5.814, 5.915], [1.253, 3.649, 5.907], [0.012, 1.462, 5.91], [3.769, 3.635, 5.908], [2.514, 1.453, 5.912], [2.508, 4.376, 6.412], [5.031, 4.353, 6.412], [0.02, 0.01, 6.411], [-1.249, 6.536, 6.419], [5.041, 0.015, 6.418], [3.764, 2.179, 6.418], [6.301, 2.172, 6.427], [-0.014, 4.359, 6.428], [1.266, 2.2, 6.427], [2.49, 4.396, 7.958], [5.026, 4.322, 7.961], [-3.732, 6.558, 7.958], [5.048, 0.016, 8.003], [3.762, 2.19, 8.003], [-1.249, 6.531, 8.004], [6.303, 2.159, 8.001], [1.28, 2.206, 8.004], [-0.023, 4.368, 8.002], [3.779, 5.093, 8.413], [3.779, 0.732, 8.448], [5.029, 2.853, 8.483], [1.214, 5.127, 8.484], [1.317, 0.752, 8.484], [2.521, 2.974, 8.492], [-1.309, 5.061, 8.486], [6.35, 0.699, 8.484], [0.0, 2.909, 8.484], [3.777, 5.091, 9.899], [0.738, 5.555, 10.542], [1.918, 0.954, 10.543], [4.897, 2.23, 10.542], [-1.856, 4.823, 10.604], [0.0, 2.912, 10.589], [6.824, 0.349, 10.602], [2.582, 3.562, 10.606], [3.775, 5.089, 12.687], [3.23, 2.226, 12.73], [-1.026, 6.045, 12.732], [5.349, 0.45, 12.733], [1.097, 4.148, 12.762], [0.52, 1.336, 12.763], [-1.623, 3.244, 12.762], [2.152, 5.396, 14.907], [-2.702, 6.342, 14.908], [6.466, 1.658, 14.911], [4.319, 3.537, 14.909], [3.781, 0.729, 14.915], [1.621, 2.59, 14.913], [-0.542, 4.475, 14.913], [7.017, 0.104, 17.094], [2.16, 1.011, 17.091], [-0.008, 2.91, 17.089], [-2.161, 4.778, 17.092], [4.848, 2.004, 17.091], [2.678, 3.846, 17.076], [0.556, 5.71, 17.106], [0.545, 1.357, 19.271], [3.228, 2.285, 19.269], [1.08, 4.159, 19.276], [-1.086, 6.017, 19.273], [-1.618, 3.213, 19.275], [3.775, 5.08, 19.272], [5.389, 0.424, 19.27]]}, "structure_relaxed_in_r2scan": {"lattice_angstrom": [[7.553, 0.0, 0.0], [-3.777, 6.541, 0.0], [-4.278, 2.278, 36.172]], "species": ["Ir", "Ir", "Ir", "Ir", "Ir", "Ir", "Ir", "Ir", "Ir", "Ir", "Ir", "Ir", "Ir", "Ir", "C", "C", "C", "C", "C", "C", "C", "C", "C", "C", "C", "C", "C", "C", "C", "C", "C", "C", "C", "C", "C", "C", "C", "C", "C", "C", "C", "C", "C", "C", "C", "C", "C", "C", "C", "C", "C", "C", "C", "C", "C", "C", "C", "C", "C", "C", "C", "C", "C", "C", "C", "C", "C", "C", "C", "C", "C", "C", "C", "C", "C", "C", "C", "C", "C", "C", "C", "C", "C", "C", "C", "C", "C", "C", "C", "C", "C", "C", "C", "C", "C", "C", "C", "C", "C", "C", "C", "C", "C", "C", "C", "C", "C", "C", "C", "C", "C", "C", "C", "C", "C", "C", "C", "C", "C", "C", "C", "C", "C", "C", "C", "C", "C", "C", "C", "C", "C", "C", "C", "C", "C", "C", "C", "C", "C", "C", "C", "C", "C", "C", "C", "C", "C", "C", "C", "C", "C", "C", "C", "C", "C", "C", "C", "C", "C", "C", "C", "C", "C", "C", "C", "C", "C", "C", "C", "C", "C", "C", "C", "C", "C", "C", "C", "C", "C", "C", "C", "C", "C", "C", "C", "C", "C", "C", "C", "C", "C", "C", "C", "C", "C", "C", "Ir", "Ir", "Ir", "Ir", "Ir", "Ir", "Ir", "Ir", "Ir", "Ir", "Ir", "Ir", "Ir", "Ir", "Ir", "Ir", "Ir", "Ir", "Ir", "Ir", "Ir", "Ir", "Ir", "Ir", "Ir", "Ir", "Ir", "Ir", "Ir", "Ir", "Ir", "Ir", "Ir", "Ir", "Ir"], "cartesian_positions_angstrom": [[1.65, 4.031, -14.801], [-0.568, 5.948, -14.793], [-1.102, 3.082, -14.801], [4.302, 5.038, -14.776], [6.002, 0.28, -14.781], [1.046, 1.206, -14.788], [3.775, 2.184, -14.765], [4.956, 3.681, -12.681], [4.502, 0.412, -12.681], [1.877, 2.449, -12.674], [0.003, 4.355, -12.668], [-0.71, 1.687, -12.589], [2.666, 5.065, -12.588], [-1.958, 6.319, -12.584], [3.774, 2.179, -11.94], [5.03, 4.296, -10.542], [-0.001, 4.361, -10.554], [1.315, 2.209, -10.541], [-1.214, 2.147, -10.536], [4.981, 0.035, -10.543], [-1.311, 6.517, -10.536], [2.523, 4.417, -10.534], [0.001, 0.002, -10.525], [3.774, 2.18, -10.465], [1.243, 5.112, -10.066], [3.791, 5.085, -10.06], [0.027, 2.908, -10.065], [6.282, 0.716, -10.059], [1.254, 0.742, -10.056], [-1.273, 5.061, -10.066], [5.06, 2.876, -10.015], [2.528, 2.945, -10.014], [3.736, 0.718, -10.015], [0.009, 2.909, -8.484], [1.253, 5.098, -8.486], [-1.266, 5.079, -8.485], [3.788, 5.092, -8.479], [1.251, 0.736, -8.478], [5.049, 2.895, -8.469], [2.521, 2.929, -8.468], [6.29, 0.717, -8.479], [3.758, 0.721, -8.469], [1.259, 3.644, -7.97], [-1.254, 3.63, -7.969], [2.518, 5.813, -7.972], [-0.01, 5.812, -7.971], [-2.517, 5.818, -7.971], [-0.004, 1.455, -7.973], [3.786, 3.639, -7.966], [5.032, 1.445, -7.967], [2.51, 1.463, -7.968], [1.258, 3.636, -6.424], [-0.001, 1.454, -6.424], [-1.254, 3.635, -6.423], [2.52, 5.813, -6.424], [-2.516, 5.817, -6.423], [3.782, 3.638, -6.422], [2.515, 1.457, -6.425], [-0.003, 5.813, -6.425], [5.037, 1.45, -6.424], [2.517, 0.002, -5.911], [5.039, 4.363, -5.909], [-1.258, 2.181, -5.911], [1.258, 6.539, -5.913], [1.258, 2.181, -5.91], [-3.776, 6.542, -5.91], [3.777, 2.181, -5.915], [2.518, 4.361, -5.912], [0.001, 4.362, -5.908], [2.52, 0.001, -4.368], [-1.258, 2.18, -4.368], [1.259, 2.18, -4.367], [1.258, 6.539, -4.371], [-2.516, 4.36, -4.366], [3.778, 2.18, -4.372], [3.776, 6.541, -4.365], [2.518, 4.359, -4.369], [0.001, 4.362, -4.367], [5.035, 2.905, -3.854], [3.776, 5.086, -3.855], [6.291, 0.727, -3.855], [0.001, 2.908, -3.854], [-1.258, 5.088, -3.854], [1.26, 0.726, -3.855], [2.52, 2.906, -3.855], [1.26, 5.087, -3.854], [3.778, 0.728, -3.854], [5.036, 2.907, -2.313], [3.777, 5.088, -2.313], [6.294, 0.727, -2.313], [0.0, 2.907, -2.313], [-1.259, 5.088, -2.313], [1.259, 0.727, -2.313], [2.518, 2.907, -2.313], [1.259, 5.088, -2.313], [3.777, 0.727, -2.313], [-1.259, 3.634, -1.799], [-2.518, 5.814, -1.799], [0.0, 1.454, -1.799], [1.259, 3.634, -1.799], [0.0, 5.814, -1.799], [2.518, 1.454, -1.799], [3.777, 3.634, -1.799], [2.518, 5.814, -1.799], [5.036, 1.454, -1.799], [-1.259, 3.634, -0.257], [-2.518, 5.814, -0.257], [0.0, 1.454, -0.257], [1.259, 3.634, -0.257], [0.0, 5.814, -0.257], [2.518, 1.454, -0.257], [3.777, 3.634, -0.257], [2.518, 5.814, -0.257], [5.036, 1.454, -0.257], [0.0, 4.361, 0.257], [-1.259, 6.541, 0.257], [1.259, 2.18, 0.257], [2.518, 4.361, 0.257], [1.259, 6.541, 0.257], [3.777, 2.18, 0.257], [5.036, 4.361, 0.257], [0.0, 0.0, 0.257], [-1.259, 2.18, 0.257], [0.0, 4.361, 1.799], [-1.259, 6.541, 1.799], [1.259, 2.18, 1.799], [2.518, 4.361, 1.799], [1.259, 6.541, 1.799], [3.777, 2.18, 1.799], [5.036, 4.361, 1.799], [0.0, 0.0, 1.799], [-1.259, 2.18, 1.799], [1.259, 5.088, 2.313], [3.777, 0.727, 2.313], [2.518, 2.907, 2.313], [3.777, 5.088, 2.313], [6.294, 0.727, 2.313], [5.036, 2.907, 2.313], [-1.259, 5.088, 2.313], [1.259, 0.727, 2.313], [0.0, 2.907, 2.313], [1.26, 5.088, 3.856], [3.777, 0.726, 3.857], [2.515, 2.906, 3.855], [3.777, 5.087, 3.855], [6.296, 0.727, 3.855], [5.035, 2.907, 3.856], [-1.257, 5.085, 3.855], [1.258, 0.725, 3.856], [0.002, 2.906, 3.852], [-2.514, 5.81, 4.368], [-1.256, 3.63, 4.366], [0.002, 5.813, 4.37], [5.036, 1.455, 4.368], [2.516, 1.451, 4.367], [1.255, 3.635, 4.369], [0.002, 1.455, 4.369], [3.771, 3.632, 4.367], [2.52, 5.818, 4.369], [5.034, 1.461, 5.916], [2.517, 5.823, 5.912], [-1.265, 3.623, 5.912], [-2.508, 5.81, 5.911], [0.005, 5.812, 5.918], [1.253, 3.643, 5.915], [0.011, 1.456, 5.915], [3.77, 3.628, 5.91], [2.513, 1.45, 5.915], [2.507, 4.372, 6.413], [5.03, 4.344, 6.413], [0.017, 0.004, 6.412], [-1.248, 6.532, 6.423], [5.038, 0.016, 6.422], [3.761, 2.175, 6.424], [6.302, 2.17, 6.43], [-0.015, 4.358, 6.428], [1.265, 2.193, 6.43], [2.494, 4.388, 7.959], [5.02, 4.322, 7.958], [-3.736, 6.553, 7.958], [5.044, 0.011, 8.002], [3.763, 2.186, 8.005], [-1.251, 6.523, 8.001], [6.312, 2.154, 8.01], [1.269, 2.205, 8.011], [-0.026, 4.363, 8.009], [3.776, 5.091, 8.409], [3.775, 0.728, 8.47], [5.034, 2.851, 8.479], [1.217, 5.121, 8.481], [1.314, 0.748, 8.48], [2.521, 2.969, 8.488], [-1.317, 5.055, 8.484], [6.346, 0.689, 8.487], [-0.001, 2.91, 8.498], [3.778, 5.089, 9.884], [0.709, 5.581, 10.533], [1.956, 0.949, 10.529], [4.886, 2.204, 10.532], [-1.878, 4.819, 10.618], [-0.004, 2.913, 10.612], [6.826, 0.315, 10.625], [2.596, 3.587, 10.626], [3.777, 5.083, 12.709], [3.25, 2.231, 12.72], [-1.048, 6.062, 12.732], [5.327, 0.447, 12.725], [1.101, 4.185, 12.745], [0.565, 1.32, 12.738], [-1.65, 3.237, 12.745], [2.148, 5.388, 14.884], [-2.704, 6.343, 14.889], [6.476, 1.646, 14.884], [4.344, 3.517, 14.893], [3.77, 0.732, 14.919], [1.646, 2.588, 14.883], [-0.532, 4.46, 14.894], [7.046, 0.114, 17.059], [2.161, 1.009, 17.063], [0.005, 2.891, 17.058], [-2.139, 4.773, 17.058], [4.89, 1.996, 17.054], [2.696, 3.863, 17.053], [0.578, 5.683, 17.064], [0.575, 1.359, 19.233], [3.281, 2.272, 19.198], [1.127, 4.158, 19.232], [-1.07, 6.029, 19.223], [-1.575, 3.203, 19.228], [3.806, 5.086, 19.222], [5.405, 0.416, 19.234]]}}, {"contact_face": "(111)", "contact_strains_percent": [7.0, 7.0], "area_angstrom2": 22.0, "formula": "C58Ir21", "electron_barrier_eV": 4.74, "hole_barrier_eV": 0.56, "interface_energy_J_per_m2": 3.13, "rough_electron_barriers_at_the_semiconductors_upper_and_lower_faces_from_the_field_in_its_middle_eV": [4.64, 4.84], "k_mesh": [6, 6, 1], "largest_force_eV_per_angstrom": 0.264, "relaxation_settled": true, "thickest_mixed_layer_angstrom": 0.0, "contact_atoms": 21, "contact_atoms_over_3.6_angstrom_from_the_semiconductors": 11, "structure_from_the_learned_potential": {"lattice_angstrom": [[5.035, 0.0, 0.0], [-2.518, 4.361, 0.0], [-2.516, 1.453, 30.049]], "species": ["Ir", "Ir", "Ir", "Ir", "Ir", "Ir", "C", "C", "C", "C", "C", "C", "C", "C", "C", "C", "C", "C", "C", "C", "C", "C", "C", "C", "C", "C", "C", "C", "C", "C", "C", "C", "C", "C", "C", "C", "C", "C", "C", "C", "C", "C", "C", "C", "C", "C", "C", "C", "C", "C", "C", "C", "C", "C", "C", "C", "C", "C", "C", "C", "C", "C", "C", "C", "Ir", "Ir", "Ir", "Ir", "Ir", "Ir", "Ir", "Ir", "Ir", "Ir", "Ir", "Ir", "Ir", "Ir", "Ir"], "cartesian_positions_angstrom": [[0.72, 2.844, -10.706], [0.84, 0.12, -10.706], [3.465, 1.38, -10.706], [1.969, 1.453, -8.542], [-0.992, 3.148, -8.544], [1.537, 4.099, -8.545], [0.0, 1.446, -7.892], [2.472, 1.444, -6.427], [-1.237, 3.589, -6.426], [1.281, 3.667, -6.431], [0.0, 1.447, -6.39], [2.517, -0.008, -5.943], [1.256, 2.201, -5.918], [3.754, 2.156, -5.917], [-2.493, 4.344, -5.916], [2.519, -0.005, -4.366], [1.258, 2.188, -4.359], [3.767, 2.167, -4.361], [-2.508, 4.352, -4.359], [1.264, 0.727, -3.856], [-0.007, 2.906, -3.854], [3.777, 0.716, -3.855], [2.519, 2.903, -3.841], [1.259, 0.727, -2.313], [0.0, 2.907, -2.313], [3.777, 0.727, -2.313], [2.518, 2.907, -2.313], [2.518, 1.454, -1.799], [1.259, 3.634, -1.799], [0.0, 1.454, -1.799], [-1.259, 3.634, -1.799], [2.518, 1.454, -0.257], [1.259, 3.634, -0.257], [0.0, 1.454, -0.257], [-1.259, 3.634, -0.257], [-1.259, 2.18, 0.257], [-2.518, 4.361, 0.257], [1.259, 2.18, 0.257], [0.0, 4.361, 0.257], [-1.259, 2.18, 1.799], [-2.518, 4.361, 1.799], [1.259, 2.18, 1.799], [0.0, 4.361, 1.799], [0.0, 2.907, 2.313], [1.259, 0.727, 2.313], [2.518, 2.907, 2.313], [3.777, 0.727, 2.313], [-0.01, 2.901, 3.857], [1.255, 0.731, 3.854], [2.514, 2.906, 3.844], [3.776, 0.72, 3.854], [1.253, 3.62, 4.36], [-1.269, 3.639, 4.36], [2.524, 1.455, 4.359], [-0.005, 1.449, 4.365], [1.256, 3.602, 5.917], [2.542, 1.46, 5.917], [-1.283, 3.647, 5.918], [-0.0, 1.455, 5.944], [0.001, 4.357, 6.388], [1.283, 2.138, 6.436], [4.992, 0.0, 6.435], [-1.239, 2.214, 6.436], [2.515, 0.001, 7.884], [4.479, 0.002, 8.568], [-0.98, 2.656, 8.568], [1.53, 1.698, 8.569], [-0.002, 4.352, 10.673], [2.521, 2.903, 10.731], [-0.001, 1.446, 10.737], [-1.708, 4.341, 12.868], [3.358, 1.481, 12.867], [0.867, 2.886, 12.866], [1.65, 1.422, 15.032], [-0.799, 2.891, 15.031], [1.664, 4.392, 15.031], [2.523, 2.904, 17.143], [-0.003, 4.353, 17.213], [-0.001, 1.445, 17.201]]}, "structure_relaxed_in_r2scan": {"lattice_angstrom": [[5.035, 0.0, 0.0], [-2.518, 4.361, 0.0], [-2.545, 1.404, 30.0]], "species": ["Ir", "Ir", "Ir", "Ir", "Ir", "Ir", "C", "C", "C", "C", "C", "C", "C", "C", "C", "C", "C", "C", "C", "C", "C", "C", "C", "C", "C", "C", "C", "C", "C", "C", "C", "C", "C", "C", "C", "C", "C", "C", "C", "C", "C", "C", "C", "C", "C", "C", "C", "C", "C", "C", "C", "C", "C", "C", "C", "C", "C", "C", "C", "C", "C", "C", "C", "C", "Ir", "Ir", "Ir", "Ir", "Ir", "Ir", "Ir", "Ir", "Ir", "Ir", "Ir", "Ir", "Ir", "Ir", "Ir"], "cartesian_positions_angstrom": [[0.759, 2.869, -10.718], [0.805, 0.115, -10.702], [3.471, 1.406, -10.716], [1.949, 1.457, -8.563], [-0.98, 3.143, -8.556], [1.543, 4.132, -8.552], [0.001, 1.454, -7.88], [2.465, 1.454, -6.426], [-1.233, 3.592, -6.426], [1.282, 3.68, -6.424], [-0.001, 1.454, -6.384], [2.516, 0.002, -5.95], [1.252, 2.208, -5.919], [3.756, 2.164, -5.921], [-2.491, 4.353, -5.921], [2.516, -0.006, -4.373], [1.257, 2.187, -4.363], [3.765, 2.166, -4.364], [-2.505, 4.349, -4.366], [1.262, 0.724, -3.858], [-0.005, 2.902, -3.859], [3.778, 0.715, -3.859], [2.518, 2.901, -3.85], [1.259, 0.727, -2.313], [0.0, 2.907, -2.313], [3.777, 0.727, -2.313], [2.518, 2.907, -2.313], [2.518, 1.454, -1.799], [1.259, 3.634, -1.799], [0.0, 1.454, -1.799], [-1.259, 3.634, -1.799], [2.518, 1.454, -0.257], [1.259, 3.634, -0.257], [0.0, 1.454, -0.257], [-1.259, 3.634, -0.257], [-1.259, 2.18, 0.257], [-2.518, 4.361, 0.257], [1.259, 2.18, 0.257], [0.0, 4.361, 0.257], [-1.259, 2.18, 1.799], [-2.518, 4.361, 1.799], [1.259, 2.18, 1.799], [0.0, 4.361, 1.799], [0.0, 2.907, 2.313], [1.259, 0.727, 2.313], [2.518, 2.907, 2.313], [3.777, 0.727, 2.313], [-0.006, 2.91, 3.857], [1.255, 0.734, 3.861], [2.515, 2.903, 3.848], [3.787, 0.725, 3.861], [1.258, 3.622, 4.367], [-1.274, 3.642, 4.362], [2.531, 1.455, 4.359], [0.001, 1.462, 4.378], [1.254, 3.602, 5.923], [2.546, 1.467, 5.915], [-1.281, 3.65, 5.917], [-0.0, 1.451, 5.96], [-0.0, 4.362, 6.369], [1.284, 2.131, 6.441], [4.984, -0.003, 6.436], [-1.229, 2.226, 6.436], [2.513, -0.001, 7.844], [4.428, -0.01, 8.6], [-0.958, 2.697, 8.59], [1.548, 1.648, 8.61], [0.006, 4.342, 10.722], [2.546, 2.88, 10.724], [-0.05, 1.446, 10.734], [-1.758, 4.354, 12.868], [3.337, 1.485, 12.878], [0.89, 2.803, 12.86], [1.628, 1.404, 15.021], [-0.781, 2.873, 15.004], [1.624, 4.37, 15.012], [2.551, 2.881, 17.1], [-0.022, 4.312, 17.184], [-0.055, 1.428, 17.167]]}}], "notes_on_the_results": {"notes": ["at hole barriers under 0.59 eV the Fermi level is inside r²SCAN's own valence band, whose holes may hold the barrier up"]}, "run_times": ["structure search with the learned potential PET-MAD, 3 runs (79 to 231 atoms): 796 to 1,127 s each on 16 vCPUs (AMD EPYC, Intel Xeon).", "r²SCAN relaxation in our DFT code, 3 runs (79 to 231 atoms): 167 to 474 s each on 16 vCPUs (AMD EPYC).", "r²SCAN single point in our DFT code (213 atoms): 1,010 s on 16 vCPUs (AMD EPYC).", "r²SCAN single point in our DFT code, 2 runs (79 to 231 atoms): 42 to 308 s each on 16 vCPUs (AMD EPYC, Intel Xeon)."]}